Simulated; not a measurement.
{"step": "cyclo[CH(SiCl)CHCHCHCH]* → (Cp)* + SiCl*", "abbreviations": {"Cp": "cyclopentadienyl, C5H5"}, "face": "NiSi(010)", "about": "Part of a network of reactions for the thermal atomic layer deposition of NiSi on itself. The slab was cut from the crystal at rev-vdW-DF2's lattice (a = 5.156, b = 3.364, c = 5.600 Å), and is 6.7 Å thick, with its lowest 40% of atoms held and Ni and Si outermost. In rev-vdW-DF2 its surface energy is 16% above that of the lowest face that was tried, (111), at chemical potentials midway between those of the film's equilibria with its two neighbouring solids. In rev-vdW-DF2's tests of this slab with Cl, CO and an adatom, a finer k-mesh than the energies' moved an energy of adsorption by up to 0.01 eV (0.9%), a wider cell (where the site was the same) by 0.05 eV (3.9%), and more held layers by 0.03 eV (2.3%), where the percentages are of those energies' mean size. Large adsorbates in the wide cell also shift the top atoms sideways, by up to 0.5 Å, which those tests don't cover. ", "method": "Plane-wave PAW DFT in our DFT code. rev-vdW-DF2 made the structures and vibrations, from starts that learned potentials proposed, and r²SCAN+rVV10, optB88-vdW and RPBE are single points on those structures. optB88-vdW is close kin to rev-vdW-DF2, so their agreement shows little, and RPBE has no dispersion, so it binds large fragments too weakly. A star marks what is adsorbed. Each fragment is alone in its cell on a clean face, where a film that grows is crowded and rough. Energies are electronic, with no zero-point energy unless they say so. The slab is Ni40Si40, with its lowest 32 atoms held, in a cell of 1.16 nm² by 25 Å, with a dipole correction. Its k-mesh is 2×2 shifted for structures and 3×3 shifted for energies, which are extrapolated from a Gaussian smearing of 0.2 eV. Each energy had a search for lower electronic states. rev-vdW-DF2's also tested for a magnet, and the other methods have spin only where it found one. Wavenumbers are with the slab held still, so by the reduced mass the stretch of a bond to one of its atoms is too low, by up to about half where that atom is much the lighter. Reactants and products are each at their lowest found, and apart, from runs that aren't among those timed here. Atoms count as bonded within 1.22 times the sum of their covalent radii plus 0.1 Å, and hollows of different stacking aren't told apart.", "search": "The learned potential PET-MAD began 18 scans and 40 guesses with the bonds half made, and refined the lowest, which it also tried at 24 other places. Another learned potential climbed from 32 copies of the lowest tops. DFT tried 3 of the lowest paths, and a lower one may exist. Moves between sites and conformers are taken to be faster than the step. One calculator jumped between all these structures, which is the likely cause of any warning on its trajectory's energy.", "known_errors": ["Against 15 barriers of small molecules on Ru, Rh, Ir and NiAl, derived from measurements (three are those of functionals that match molecular beams, one of them RPBE), the mean absolute error was 0.41 eV (46% of the mean size) in rev-vdW-DF2, 0.50 (55%) in r²SCAN+rVV10, 0.35 (39%) in optB88-vdW and 0.16 (18%) in RPBE. On average rev-vdW-DF2 put the 7 from the gas 0.56 eV (77%) too low, the 5 splittings on the surface 0.29 eV (31%) too low and the 3 recombinations 0.28 eV (22%) too high. In rev-vdW-DF2, 29 differences between them of over 0.2 eV (0.87 on average) were 58% off, and 86% had the right sign. So rev-vdW-DF2 missed our pass mark (0.2 eV and 25%, with differences under 50% off and 85% right in sign). RPBE met it. Trends between faces are barely tested. No measured case had a halogen, a precursor or a large ligand, or was on Mo or a silicide.", "A random 162 steps were searched again on PET-MAD alone, about three times as hard and from another seed. In rev-vdW-DF2 its top was over 0.1 eV lower (about 14% of a typical barrier) in 24, and that much higher in 11. Only 10 of the lower ones were converged saddles that lead to the products, and those were at most 0.5 eV lower.", "As a test of the program alone, VASP made r²SCAN+rVV10 single points on the same structures for 1099 steps of smaller fragments without spin. Its barriers differed from our DFT code's by a mean 0.004 eV (0.6% of their mean size), and by at most 0.03."], "outcome": "The top is a saddle that was converged on DFT's forces, with a negative curvature along its mode. DFT relaxations from its two sides gave the structures before and after it. Those could stop at 0.05 eV/Å, so either may be a shelf and no true minimum.", "top_above_the_reactants_eV": {"rev-vdW-DF2": 0.65, "r²SCAN+rVV10": 0.79, "optB88-vdW": 0.66, "RPBE": 0.58, "range": "0.21 eV, 31% of their mean size (0.14 eV without RPBE)"}, "reaction_energy_eV": {"rev-vdW-DF2": -0.29, "r²SCAN+rVV10": -0.31, "optB88-vdW": -0.23, "RPBE": -0.43, "range": "0.20 eV, 63% of their mean size (0.08 eV without RPBE)", "signs": "agree"}, "rates": {"about": "By transition-state theory, at kT/h over the highest in free energy of the top and the two sides, with no tunnelling, diffusion or count of equivalent paths. Where two fragments meet, a constant is per site, and is to be multiplied by both coverages. The adsorbate's atoms vibrate harmonically on a rigid slab, with imaginary modes and those under 50 cm⁻¹ raised to that, which understates the entropy of what is loosely bound.", "°C": [200, 300, 400], "forward": {"rev-vdW-DF2_zero_point_change_to_the_top_eV": -0.05, "rev-vdW-DF2_prefactor_over_the_top_at_300_°C_per_s": "2.5e+13", "log10_rate_constant_per_s": {"rev-vdW-DF2": [7.0, 8.1, 9.0], "r²SCAN+rVV10": [5.5, 6.9, 7.9], "optB88-vdW": [6.9, 8.1, 9.0], "RPBE": [7.7, 8.8, 9.5], "range": [2.2, 1.9, 1.6], "range_without_RPBE": [1.5, 1.2, 1.1]}}, "backward": {"rev-vdW-DF2_zero_point_change_to_the_top_eV": -0.04, "rev-vdW-DF2_prefactor_over_the_top_at_300_°C_per_s": "1.9e+13", "log10_rate_constant_per_s": {"rev-vdW-DF2": [3.6, 5.3, 6.5], "r²SCAN+rVV10": [2.0, 4.0, 5.4], "optB88-vdW": [4.2, 5.8, 7.0], "RPBE": [2.9, 4.7, 6.1], "range": [2.2, 1.8, 1.6], "range_without_RPBE": [2.2, 1.8, 1.6]}}}, "in_rev-vdW-DF2": {"apart": {"cyclo[CH(SiCl)CHCHCHCH]*": "Si to 1 Ni and 2 Si; C to 1 Si (×2); C to 1 Ni (×2)", "(Cp)*": "C to 1 Si (×3); C to 1 Ni (×2)", "SiCl*": "Si to 2 Ni and 2 Si"}, "along_the_path": {"before": {"eV_against_the_top_on_the_structures_mesh": -0.64, "parting_Si2–C3_Å": 1.96, "bonded": "Si to 1 Ni and 2 Si; C to 1 Ni (×2); C to 1 Si (×2)"}, "top": {"eV_against_the_top_on_the_structures_mesh": 0.0, "parting_Si2–C3_Å": 2.6, "bonded": "Si to 1 Ni and 2 Si; C to 1 Ni; C to 1 Si (×2)"}, "after": {"eV_against_the_top_on_the_structures_mesh": -0.57, "parting_Si2–C3_Å": 3.59, "bonded": "Si to 2 Ni and 2 Si; C to 1 Ni (×2); C to 1 Si (×2)"}}, "at_the_top": {"bonds_to_the_slab_Å": {"Si2–Ni(s)": [2.23], "Si2–Si(s)": [2.36, 2.91], "C7–Ni(s)": [2.14], "C9–Si(s)": [1.92], "C11–Si(s)": [1.97]}, "own_bonds_Å": {"Cl1–Si2": 2.12, "C3–C5": 1.41, "C5–C7": 1.41, "C7–C9": 1.52, "C3–C11": 1.49, "C9–C11": 1.54}, "bader_charge_e": -1.11, "bader_charges_e": {"Cl1": -0.74, "Si2": 0.82, "C3": -0.17, "C5": -0.03, "C7": -0.14, "C9": -0.58, "C11": -0.54}, "work_function_eV": {"clean": 5.01, "with_it": 4.65}, "d_band_centre_of_the_bonded_atoms_when_clean_eV": -1.77, "largest_move_of_a_slab_atom_Å": 0.25, "wavenumbers_cm-1": "274i 57 79 94 135 170 188 245 309 326 383 466 565 614 637 701 764 786 858 882 915 965 993 1005 1044 1052 1156 1204 1258 1350 1379 2929 2977 3061 3076 3101", "structure_Å": "Cl1 0.00 0.00 3.28; Si2 0.22 -0.90 1.37; C3 1.24 -3.02 2.47; H4 0.74 -2.41 3.22; C5 2.63 -3.20 2.47; H6 3.35 -2.46 2.84; C7 2.98 -4.50 2.06; H8 3.90 -4.98 2.40; C9 1.71 -5.31 1.80; H10 1.55 -6.12 2.53; C11 0.61 -4.23 1.85; H12 -0.32 -4.57 2.33; Si(s) 2.16 -0.66 0.05; Si(s) -0.02 -3.52 0.13; Ni(s) -1.36 -1.68 0.01; Ni(s) 3.73 -4.10 0.09; Si(s) 2.21 -5.87 0.03"}}, "run_times": ["a search for a fragment's poses with the learned potential PET-MAD (92 atoms): 1,523 s on 16 vCPUs (Intel Xeon).", "a search for a step's saddles with the learned potential PET-MAD (92 atoms): 1,272 s on 16 vCPUs (Intel Xeon).", "rev-vdW-DF2 search for a saddle and its ends in our DFT code, with the learned potential PET-MAD choosing the steps, 2 runs (92 atoms): 241 to 1,104 s each on 16 vCPUs (AMD EPYC).", "rev-vdW-DF2 relaxation of a slab in our DFT code (80 atoms): 40 s on 16 vCPUs (Intel Xeon).", "rev-vdW-DF2 single point on a slab in our DFT code, with a search for lower electronic states, 3 runs (80 to 92 atoms): 38 to 545 s each on 16 vCPUs (AMD EPYC, Intel Xeon).", "r²SCAN+rVV10 single point on a slab in our DFT code, with a search for lower electronic states, 2 runs (80 to 92 atoms): 206 to 477 s each on 16 vCPUs (AMD EPYC, Intel Xeon).", "optB88-vdW single point on a slab in our DFT code, with a search for lower electronic states, 2 runs (80 to 92 atoms): 35 to 90 s each on 16 vCPUs (AMD EPYC).", "RPBE single point on a slab in our DFT code, with a search for lower electronic states, 2 runs (80 to 92 atoms): 28 to 40 s each on 16 vCPUs (AMD EPYC).", "searches for saddles and their ends with a learned potential, and not DFT (92 atoms): 29 s on one shared H100.", "rev-vdW-DF2 force constants of an adsorbate by finite differences in our DFT code, 2 runs (92 atoms): 531 to 741 s each on 16 vCPUs (AMD EPYC)."]}